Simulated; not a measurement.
{"defect": "C in place of Si", "place": "1.1 Å into the amorphous SiO₂ from interface 1, strained Si₀.₇₅Ge₀.₂₅(001) under SiO₂", "stack": "SiO₂ on strained Si₀.₇₅Ge₀.₂₅(001)", "series": ["an impurity on one Si site of amorphous SiO₂ (at atom Si131) in a stack of SiO₂ on strained Si₀.₇₅Ge₀.₂₅(001), by its element"], "model": "The clean cell has 208 atoms and is 10.9 × 10.9 Å in the plane. It repeats 18 Å of Si₀.₇₅Ge₀.₂₅ and 12 Å of amorphous SiO₂, with no vacuum. In the plane the Si₀.₇₅Ge₀.₂₅ has r²SCAN's lattice constant of Si (a = 5.444 Å). The alloy is ordered, but its atoms that bond to the film's anions are all Si, and so are those that bear H. Its band edges are those of a 16-atom cell of another order, which in r²SCAN lay within 0.06 eV (about 10% of the gap) of the mean of six random 64-atom ones. The film is one small, fully bonded network of about 2.2 g/cm³, which stands in for the glass. The channel's atoms with one, two and three bonds to O number 2, 5 and 2 at interface 1, and 2, 5 and 0 at interface 2. The cell has the bonds of a model of SiO₂ on Si(001). That is one of 48 networks that were annealed by switching bonds under a model of springs, with six H atoms on chosen sorts of site. The learned potential PET-MAD relaxed the lowest, and r²SCAN chose among eight for a low energy, a clean gap, a small field in the channel and a usual density. The cell was aged until 47 anneals and pushes with PET-MAD proposed nothing that r²SCAN put 0.01 eV lower. r²SCAN then relaxed its atoms and its period. A real interface has many local structures, and this is only one. The disorder of so small a cell leaves a built-in field of about 0.5 V/nm in the film, in HSE06, which shifts its levels with depth. The alloy's order has two planes of pure Si and two of half Ge in turn, which a trend with depth will follow. The three planes beside interface 2 have no Ge.", "method": "Plane-wave PAW DFT in our DFT code, with waves that fade out about a cutoff of 510 eV and end at 561, the one k-point (¼, ¼, ¼) and 0.01 eV of Gaussian smearing. The meta-GGA r²SCAN and the screened hybrid HSE06 each relaxed all the atoms, at a fixed lattice. The learned potential PET-MAD, which knows no charge, relaxed 48 starts near this site and proposed 15 forms. Rough neutral single points, and then the relaxed states' orbitals, suggested which charges could be stable with the Fermi level between about -1.6 and 2.5 eV on HSE06's scale below. No charge past ±4 was tried, nor past ±2 in a cell that differs from the clean one only by an O atom or an added H. r²SCAN relaxed the likeliest forms, and some that were built by rule, with the charge +2, 0 or −1. In each charge that it held, it also relaxed any new form among the lowest two that another learned potential found from those forms and 32 or more distortions. That search had two rounds, whose starts and forms are counted together, repeats included. The second had more and other distortions, and handed up to twice as many forms to r²SCAN. HSE06 relaxed the lowest of them and further starts, with the charge 0 or −1. Each charge's lowest state was then solved again, in every functional, with a free spin and a search for lower electronic states. A charge counts only if it stays at the defect. Its periodic images are removed by this study's own solution of Komsa and Pasquarello's model, with a Gaussian charge and a fitted dipole between layers of calculated permittivity, lined up at the far atoms. As a check, HSE06 relaxed each state again in a cell of twice the area, without that search. A layer's band edges are calculated apart, in the same functional on a k-mesh, and lined up by the potential at its inner atoms. They are the bulk material's, and lack a thin layer's confinement, though a monolayer's are those of the lone sheet. A crystal's have r²SCAN's shift from spin–orbit coupling, which nothing else has, and a glass's lie in the tails of its bands. No energy has vibrations or temperature.", "known_errors": "Against 10 measured levels of dangling bonds at Si and SiC under SiO₂, HSE06 was 0.58 eV off on average (28% of the gap). That failed our check, as it did no better between like cases than predicting no change. On Si its +1/0 levels were on average 0.31 eV too low (28%), and its 0/−1 levels 0.13 eV too high (12%). On SiC those of a C adatom over a second-layer C, which may not be the measured centre, were 2.01 eV too high (62%). Against 46 measured levels of main-group defects in bulk crystals, placed in the middle of such stacks' channels, HSE06 gave a value for 43, and was 0.13 eV off on average (7% of the gap). That missed our marks, but beat predicting no change between like cases. Against 24 measured levels of transition metals placed likewise, HSE06 was 0.18 eV off on average (13% of the gap). That passed our check. Against 9 measured levels in insulators, which are less surely assigned, HSE06 gave a value for 7, and was 0.54 eV off on average (8% of the insulator's calculated gap), mostly too low. That missed our marks, but beat predicting no change between like cases. Against 36 measured valence offsets at insulators, HSE06 was 0.73 eV off on average (36% of their size), mostly too low. That missed our marks, but beat predicting no change between like cases. HSE06's isotropic hyperfine couplings were a median of 22% from 9 measured ones. That missed our marks, but beat predicting no change between like cases. A 4×4 k-mesh moved r²SCAN's formation energies of seven defects by up to 0.03 eV (about 1%) in a stack on Si that is 12 Å wide, and a Si vacancy's by 0.18 eV (about 5%) in one of 11 Å. The search for forms had one round unless the method says two, and it can miss a lower one, above all in a glass. After one round, a harder search put some charge over 0.1 eV lower in r²SCAN in 18 of 70 random defects, by 0.55 eV on average (19% of those formation energies) and up to 1.3. After two, a third round did so in 8 of 50 others, by 0.47 eV on average (23% of those formation energies) and up to 1.0. A state with fewer than two unpaired electrons had our DFT code's light search for lower electronic states, and its standard one lowered none of 180 such states. In 139 defects, VASP's r²SCAN levels on the same structures differed by 0.02 eV on average (0.8% of the first layer's HSE06 gap).", "notes": ["None of the other charges that were tried gave HSE06 a deep level in that range. This cell can't show a shallow level.", "The defect may have further levels in its own layer's wider gap, since a charge whose orbital lies in the bands of Si₀.₇₅Ge₀.₂₅ can't be kept on it here."], "conventions": "Edges, levels and orbitals count from each functional's own valence edge of Si₀.₇₅Ge₀.₂₅, where that layer comes nearest to the defect. A formation energy has the Fermi level there, and exchanges atoms with graphite and Si. A solid element has its r²SCAN structure, a dense k-mesh, and no spin unless it's Cr, Mn, Fe, Co or Ni. Atoms keep their numbers in the clean stack. The near atoms' places count from the defect's centre, with z across the layers. Each is at its periodic image nearest that, so a bond may cross the cell's edge. An IAO charge is an atom's charge in our DFT code's intrinsic atomic orbitals.", "the_site_in_the_clean_stack_in_HSE06": {"atoms": [{"atom": "Si131", "bonds_angstrom": ["O 1.610", "O 1.615", "O 1.623", "O 1.629"], "bond_angles_degrees": [106.8, 107.3, 109.0, 110.2, 111.5, 112.0], "iao_charge": 1.83}]}, "band_edges_eV": {"HSE06": {"Si₀.₇₅Ge₀.₂₅": {"valence": 0.0, "conduction": 0.91}, "amorphous SiO₂": {"valence": -3.81, "conduction": 3.66}}, "HISS": {"Si₀.₇₅Ge₀.₂₅": {"valence": 0.0, "conduction": 1.17}, "amorphous SiO₂": {"valence": -4.33, "conduction": 4.21}}, "TASK": {"Si₀.₇₅Ge₀.₂₅": {"valence": 0.0, "conduction": 0.84}, "amorphous SiO₂": {"valence": -3.63, "conduction": 4.87}}, "r²SCAN": {"Si₀.₇₅Ge₀.₂₅": {"valence": 0.0, "conduction": 0.57}, "amorphous SiO₂": {"valence": -3.21, "conduction": 3.15}}, "G₀W₀ from HSE06, in the bulk crystal, on HSE06's scale, with no like correction to the defect's levels": {"known_error": "G₀W₀'s edges aren't shown to be better than the hybrids'. It has no vertex terms or vibrations, its gap of Si is 1.41 eV, or 26% over the 1.12 measured at room temperature, and a start from r²SCAN made seven crystals' gaps 6 to 15% narrower.", "Si₀.₇₅Ge₀.₂₅": {"valence": -0.55, "conduction": 0.63}}}, "lowest held charges as the Fermi level rises through the gap of Si₀.₇₅Ge₀.₂₅": {"HSE06": ["0"], "HISS": ["0"], "TASK": ["0"], "r²SCAN": ["0"]}, "charge_states": [{"charge": "0", "formation_energy_eV": {"HSE06": 7.15, "HISS": 7.63, "r²SCAN": 7.43}, "in_HSE06": {"net_spin_moment_mu_B": 0, "atoms": [{"atom": "C209", "bonds_angstrom": {"O204": 1.378, "O190": 1.384, "O196": 1.401, "O191": 1.405}, "bond_angles_degrees": [106.7, 108.0, 109.4, 109.8, 110.6, 112.3], "iao_charge": 0.81}], "new_bonds_angstrom": {"O190–C209": 1.38, "O191–C209": 1.41, "O196–C209": 1.4, "O204–C209": 1.38}, "largest_move_of_a_host_atom_angstrom": {"within 5 Å": 0.44, "beyond": 0.32}, "included_correction_for_periodic_images_eV": 0.0, "near_atoms_angstrom": {"C209": [0.0, 0.0, 0.0], "O204": [0.36, 0.24, 1.31], "O190": [1.17, -0.24, -0.69], "O196": [-0.64, 1.14, -0.5], "O191": [-0.83, -1.14, -0.05], "Si134": [0.31, 1.55, 2.29], "Si125": [-2.41, -1.55, 0.29], "Si99": [2.02, -1.05, -1.86], "Si104": [-1.11, 1.99, -1.86], "O179": [-1.24, 1.88, 2.63], "O201": [-2.6, -1.31, 1.9], "O192": [1.0, 2.9, 1.73], "H109": [-0.9, -3.7, -0.72], "Ge103": [-3.59, -0.47, -1.55], "Ge91": [0.52, -2.27, -3.23], "Si96": [-2.26, 0.54, -3.24], "O145": [1.07, 1.19, 3.66]}}, "change of HSE06's formation energy in a cell of twice the area, eV": -0.01, "higher_forms_without_the_electronic_search": {"r²SCAN": [{"eV_higher": 0.52, "net_spin_moment_mu_B": 0, "new_bonds_angstrom": {"O190–C209": 1.27, "O196–C209": 1.29, "O204–C209": 1.3}}, {"eV_higher": 0.92, "net_spin_moment_mu_B": 0, "new_bonds_angstrom": {"Si92–O190": 1.66, "Si99–C209": 2.15, "O191–C209": 1.42, "O196–C209": 1.44, "O204–C209": 1.4}, "broken_bonds_angstrom": {"Si92–Si99": 3.07}}, {"eV_higher": 1.19, "net_spin_moment_mu_B": 0, "new_bonds_angstrom": {"Si92–O190": 1.66, "Si99–O191": 1.64, "Si125–C209": 2.27, "O191–C209": 1.39, "O196–C209": 1.44, "O204–C209": 1.39}, "broken_bonds_angstrom": {"Si92–Si99": 3.01, "Si125–O191": 3.08}}]}}], "to_add_to_HSE06's_formation_energies_eV": {"with Si from amorphous SiO₂ that is in equilibrium with the element O": -8.58}, "charges_tried_and_not_held": {"HSE06": {"−1": "an electron lay in the stack's own empty states, wholly or in part"}, "r²SCAN": {"+2": "the charge or a change of bonds went elsewhere in the stack", "−1": "an electron lay in the stack's own empty states, wholly or in part"}}, "agreement_of_the_functionals": {"formation_energies_of_one_sign": "1 of 1"}, "run_times": ["r²SCAN relaxation in our DFT code (208 atoms): 37 s on 16 vCPUs (AMD EPYC).", "search of the defect's forms with the learned potential PET-MAD, 2 runs (208 atoms): 215 to 307 s each on 16 vCPUs (AMD EPYC).", "r²SCAN single point with a search for lower states in our DFT code (208 atoms): 97 s on 16 vCPUs (AMD EPYC).", "r²SCAN rough single points on the proposed forms in our DFT code, 3 runs (208 atoms): 68 to 95 s each on 16 vCPUs (AMD EPYC, AMD EPYC 9755, Intel Xeon).", "r²SCAN relaxation in our DFT code, 9 runs (208 atoms): 11 to 16 s each on one H100.", "relaxations with a learned potential, and not DFT, 2 runs (208 atoms): 5 to 6 s each on one shared H100.", "r²SCAN single point with a search for lower states in our DFT code (208 atoms): 11 s on one H100.", "HSE06 relaxation in our DFT code (208 atoms): 221 s on 16 vCPUs (AMD EPYC).", "HSE06 single point with a search for lower states in our DFT code, 2 runs (208 atoms): 30 to 34 s each on one H100.", "HSE06 relaxation in our DFT code, 3 runs (208 to 416 atoms): 14 to 31 s each on one H100.", "HISS single point with a search for lower states in our DFT code (208 atoms): 45 s on one H100.", "HISS single point with a search for lower states in our DFT code (208 atoms): 58 s on one H200.", "TASK single point with a search for lower states in our DFT code (208 atoms): 11 s on one H100.", "TASK single point with a search for lower states in our DFT code (208 atoms): 91 s on 16 vCPUs (AMD EPYC).", "HSE06 relaxation in our DFT code (416 atoms): 40 s on one H200."]}